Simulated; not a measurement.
{"formula": "La2MgHfO6", "space_group": "P2_1/c", "property": "effective masses", "method": {"name": "r²SCAN without spin–orbit coupling or phonons, as the bare bands' conductivity masses, averaged over each edge's carriers at 300 K", "program": "The DFT code and BoltzTraP2 26.3.1"}, "notes": ["A carrier's mass is the harmonic mean over directions.", "The distance to the next band is the least at one k-point, among the states within 0.1 eV of the edge.", "Coordinates of k are in the reciprocal axes of the conventional cell.", "The remaining notes are on the crystal's structure and ground state.", "The gap in r²SCAN is typically 20 to 30% too narrow, by our tests."], "caution": "Some of these results are doubtful; see the notes after them.", "structure": {"cell": {"a": 5.66, "b": 5.761, "c": 9.833, "beta": 124.92}, "sites": [["La", "4e", 0.2384, 0.0419, 0.7489], ["Mg", "2a", 0, 0, 0], ["Hf", "2d", 0.5, 0, 0.5], ["O", "4e", 0.1581, 0.2042, 0.451], ["O", "4e", 0.2443, 0.7079, 0.4484], ["O", "4e", 0.3463, 0.0296, 0.2516]], "relaxed_in": "r²SCAN", "starting_structure": "a calculated one from the Alexandria database"}, "values": {"electron_mass_mₑ": 4.3, "electron_masses_by_direction_mₑ": {"along b": 2.5, "at 16° from the normal to the ab plane": 5.1, "at 16° from a": 10}, "electron_density_of_states_mass_mₑ": 6.5, "effective_density_of_conduction_states_at_300_K_per_cm3": 4.2e+20, "conduction_bottom_at": "Γ", "distance_to_the_next_conduction_band_eV": 0.0, "hole_mass_mₑ": 3.3, "hole_masses_by_direction_mₑ": {"at 12° from the normal to the ab plane": 2.6, "along b": 2.8, "at 12° from a": 6.2}, "hole_density_of_states_mass_mₑ": 4.8, "effective_density_of_valence_states_at_300_K_per_cm3": 2.6e+20, "valence_top_at": "zone-boundary point k = (0.5, 0, 0)", "distance_to_the_next_valence_band_eV": 0.0}, "ground_state": {"method": "r²SCAN", "program": "dft", "energy_above_hull_meV_per_atom": 0, "magnetic_order": "none"}, "notes_on_the_results": {"notes": ["HSE06 puts the conduction bottom at zone-boundary point k = (0.5, 0, 0), so the electrons' masses may differ from these."], "on_the_method": {"known_error": "We have no test on bands as narrow as its electrons' and holes', whose masses depend strongly on the functional, and whose real carriers often hop as small polarons."}}, "run_times": {"this_property": ["r²SCAN single point with band energies, 5 runs (20 atoms, 36 k-points): from 11 s (bands at 63 k-points) to 26 s (bands at 320 k-points) on 16 vCPUs (AMD EPYC), summing to 97 s.", "BoltzTraP2, band interpolation and Boltzmann transport (20 atoms, 13 bands, 575 irreducible k-points): 8 s on 4 vCPUs (Intel Xeon).", "Together these used 26 vCPU-minutes."]}}